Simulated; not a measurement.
{"formula": "AgP2", "space_group": "P2_1/c", "property": "phonon spectrum", "method": {"name": "harmonic phonons by finite displacements in r²SCAN", "program": "The DFT code for the forces and phonopy 4.13 for the interpolation, with our own scripts for the force constants and sums", "known_error": "In our tests of r²SCAN on insulators without moments, the highest optical frequency at Γ, without any longitudinal shift, was typically 1.3% from the measured one (91 crystals) and the entropy at 298 K 1.2% (62), with nine in ten within about 6 and 4%, but one soft polar mode was 30% too low."}, "notes": ["The force constants are from frozen waves at 8 distinct wavevectors, on a superlattice that is at least 10 Å across.", "The LO–TO splitting is from Born charges and ε∞ found by perturbation theory with r²SCAN.", "The sums over the modes are given whether or not the crystal survives to each temperature, and leave out anharmonicity and thermal expansion.", "An instability between the calculated wavevectors could be missed, as could a weak one to a uniform strain.", "The Debye temperature is that of a Debye spectrum with the same mean frequency, and can lie far from the usual one, which rests on the sound waves.", "The dispersion's lines are in the reciprocal axes of the conventional cell, and run from Γ up to the wave that doubles the primitive cell. A point with * is interpolated, which is least sure for the lowest branches, and can make a real mode imaginary. At ζ = 0 the longitudinal modes have their shift for that direction.", "Wavevectors q are in the reciprocal axes of the conventional cell."], "values": {"has_imaginary_modes": false, "highest_frequency_cm-1": 474, "optical_frequencies_at_gamma_cm-1": [53, 58, 60, 65, 70, 78, 82, 109, 117, 121, 121, 140, 173, 200, 200, 242, 242, 255, 267, 270, 279, 283, 287, 389, 398, 424, 428, 431, 434, 434, 442, 452, 473], "frequencies_at_zone_boundary_cm-1": {"q = (1/2, 0, 0)": [31, 50, 51, 54, 59, 60, 71, 78, 85, 86, 97, 116, 126, 129, 168, 168, 179, 201, 234, 238, 257, 270, 273, 278, 279, 284, 388, 397, 425, 428, 430, 435, 436, 440, 448, 474], "q = (1/2, 1/2, 1/2)": [42, 42, 56, 56, 66, 66, 71, 71, 78, 78, 117, 117, 122, 122, 187, 187, 188, 188, 247, 247, 249, 249, 277, 277, 289, 289, 409, 409, 419, 419, 428, 428, 438, 438, 467, 467], "q = (0, 0, 1/2)": [46, 46, 52, 52, 62, 62, 72, 72, 77, 77, 110, 110, 133, 133, 165, 165, 180, 180, 239, 239, 260, 260, 277, 277, 284, 284, 395, 395, 426, 426, 431, 431, 436, 436, 466, 466], "q = (1/2, 1/2, 0)": [47, 47, 57, 57, 64, 64, 73, 73, 76, 76, 115, 115, 151, 151, 155, 155, 194, 194, 232, 232, 260, 260, 276, 276, 295, 295, 406, 406, 422, 422, 426, 426, 444, 444, 458, 458], "q = (1/2, 0, 1/2)": [48, 48, 55, 55, 63, 63, 74, 74, 79, 79, 118, 118, 142, 142, 163, 163, 181, 181, 235, 235, 260, 260, 276, 276, 284, 284, 391, 391, 426, 426, 430, 430, 438, 438, 466, 466], "q = (0, 1/2, 1/2)": [52, 52, 54, 54, 68, 68, 71, 71, 84, 84, 110, 110, 130, 130, 186, 186, 189, 189, 241, 241, 252, 252, 281, 281, 282, 282, 410, 410, 410, 410, 427, 427, 441, 441, 463, 463], "q = (0, 1/2, 0)": [52, 52, 53, 53, 65, 65, 70, 70, 79, 79, 119, 119, 147, 147, 159, 159, 198, 198, 224, 224, 266, 266, 276, 276, 289, 289, 403, 403, 416, 416, 426, 426, 442, 442, 464, 464]}, "dispersion_cm-1": {"(ζ, 0, 0)": {"ζ = 0": [0, 0, 0, 53, 58, 60, 65, 70, 78, 82, 109, 117, 121, 121, 144, 173, 199, 200, 242, 242, 255, 267, 270, 279, 283, 287, 389, 398, 424, 428, 431, 434, 434, 442, 452, 473], "ζ = 1/4*": [21, 31, 54, 55, 58, 64, 67, 70, 77, 83, 104, 116, 123, 126, 152, 178, 184, 201, 237, 240, 256, 270, 271, 279, 281, 284, 393, 393, 424, 428, 431, 433, 436, 441, 449, 474], "ζ = 1/2": [31, 50, 51, 54, 59, 60, 71, 78, 85, 86, 97, 116, 126, 129, 168, 168, 179, 201, 234, 238, 257, 270, 273, 278, 279, 284, 388, 397, 425, 428, 430, 435, 436, 440, 448, 474]}, "(0, ζ, 0)": {"ζ = 0": [0, 0, 0, 53, 58, 60, 66, 71, 78, 82, 109, 118, 121, 121, 140, 173, 199, 200, 242, 243, 255, 267, 270, 279, 284, 287, 389, 398, 424, 428, 431, 434, 437, 442, 452, 473], "ζ = 1/4*": [31, 41, 52, 55, 59, 67, 69, 75, 77, 80, 110, 121, 127, 130, 146, 168, 198, 201, 230, 241, 253, 271, 278, 280, 283, 285, 392, 404, 420, 424, 426, 431, 438, 448, 450, 472], "ζ = 1/2": [52, 52, 53, 53, 65, 65, 70, 70, 79, 79, 119, 119, 147, 147, 159, 159, 198, 198, 224, 224, 266, 266, 276, 276, 289, 289, 403, 403, 416, 416, 426, 426, 442, 442, 464, 464]}, "(0, 0, ζ)": {"ζ = 0": [0, 0, 0, 53, 58, 60, 65, 70, 78, 82, 109, 117, 121, 122, 141, 173, 199, 200, 242, 242, 255, 268, 271, 279, 283, 287, 389, 398, 424, 428, 432, 434, 434, 442, 452, 473], "ζ = 1/4*": [31, 33, 44, 53, 59, 64, 67, 70, 77, 80, 106, 115, 125, 128, 145, 174, 189, 196, 239, 241, 256, 266, 271, 282, 282, 286, 391, 397, 424, 428, 431, 433, 434, 440, 457, 472], "ζ = 1/2": [46, 46, 52, 52, 62, 62, 72, 72, 77, 77, 110, 110, 133, 133, 165, 165, 180, 180, 239, 239, 260, 260, 277, 277, 284, 284, 395, 395, 426, 426, 431, 431, 436, 436, 466, 466]}}, "density_of_states": {"bin_width_cm-1": 25, "percent_of_modes": [0, 5, 17, 6, 6, 5, 4, 6, 1, 6, 7, 9, 0, 0, 0, 3, 6, 13, 5]}, "mean_frequency_cm-1": 229, "mean_frequency_by_element_cm-1": {"Ag": 83, "P": 303}, "debye_temperature_of_the_mean_frequency_K": 440, "widest_gap_cm-1": 93, "branch_groups": [{"branches": 10, "range_cm-1": [0, 86], "kinetic_energy_percent": {"Ag": 91}}, {"branches": 8, "range_cm-1": [97, 209], "kinetic_energy_percent": {"P": 70, "Ag": 30}}, {"branches": 8, "range_cm-1": [223, 295], "kinetic_energy_percent": {"P": 94}}, {"branches": 10, "range_cm-1": [388, 474], "kinetic_energy_percent": {"P": 100}}], "zero_point_energy_meV_per_atom": 42.7, "vibrational_free_energy_meV_per_atom": {"50 K": 42, "100 K": 38, "200 K": 20, "298 K": -7, "600 K": -130, "1000 K": -352}, "vibrational_entropy_J_per_K_mol_atoms": {"50 K": 4.5, "100 K": 11.2, "200 K": 22.3, "298 K": 30.5, "600 K": 46.8, "1000 K": 59.2}, "isochoric_heat_capacity_J_per_K_mol_atoms": {"50 K": 7.0, "100 K": 12.7, "200 K": 19.2, "298 K": 21.9, "600 K": 24.1, "1000 K": 24.6}, "isochoric_specific_heat_at_298_K_J_per_g_K": 0.387, "mean_on_site_force_constant_N_per_m": {"Ag": 58, "P": 194}, "rms_displacement_along_one_axis_at_298_K_Å": {"Ag": 0.128, "P": 0.088}, "rms_displacement_along_one_axis_at_0_K_Å": {"Ag": 0.048, "P": 0.049}, "rms_displacement_by_axis_at_298_K_Å": {"Ag": {"a": 0.113, "b": 0.139, "c": 0.121}, "P": {"a": 0.091, "b": 0.088, "c": 0.085}}}, "measured": ["Measured: heat capacity 72.6 J/(mol K) (298.15 K).", "Measured: standard entropy 21 cal/(mol K), or 29.3 J/(K·mol of atoms) (298 K).", "Measured: standard entropy 21 cal/(mol K) (298 K)."], "structure": {"cell": {"a": 6.212, "b": 5.083, "c": 7.842, "beta": 113.36}, "sites": [["Ag", "4e", 0.142, 0.0494, 0.4016], ["P", "4e", 0.276, 0.7298, 0.6998], ["P", "4e", 0.4114, 0.0942, 0.0843]], "relaxed_in": "r²SCAN", "starting_structure": "a measured one from the Crystallography Open Database"}, "ground_state": {"method": "r²SCAN", "program": "dft", "energy_above_hull_meV_per_atom": 0, "magnetic_order": "none"}, "notes_on_the_results": {"notes": ["The optical frequencies at Γ are without the shift of the longitudinal modes, which takes none above the highest.", "The zone's boundary is listed only where a wave doubles the cell. The softest mode there has 78% of its kinetic energy on Ag and 22% on P, and moves the atoms mostly along b. Ag moves furthest.", "The remaining notes are on the crystal's structure and ground state.", "At its size, the gap in r²SCAN is typically 20 to 40% too narrow, by our tests, and can be under half the real one."]}, "run_times": {"this_property": ["r²SCAN single point, 82 runs: from 12 s (12 atoms, 288 k-points) to 74 s (24 atoms, 144 k-points) on 16 vCPUs, summing to 53 min.", "r²SCAN DFPT permittivity and Born charges with their ground state (12 atoms, 96 k-points, 512-point k-mesh for the density and further k-points of its own for the field's response): 2.4 min on 16 vCPUs (AMD EPYC).", "phonopy, phonon spectrum and thermal properties from given force constants (12 atoms): 7 s on 4 vCPUs (Intel Xeon).", "phonopy, phonon density of states from given force constants (12 atoms): 3 s on 4 vCPUs (Intel Xeon).", "phonopy, phonon dispersion from given force constants (12 atoms): 1 s on 4 vCPUs (Intel Xeon).", "Together these used 15 vCPU-hours."]}}